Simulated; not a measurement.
{"formula": "Sr2Pt3Al8", "space_group": "P4_2/nmc", "property": "Bader charges", "method": {"name": "r²SCAN, with Bader's analysis of the density", "program": "our DFT code", "known_error": "In our tests on over 100 crystals, our DFT code's and VASP's mean charges of an element differed by 0.01 e in the median, and by about 0.3 e at most, in perchlorates, where our DFT code's match a calculation with all the electrons."}, "notes": ["Sites are numbered by element in the order of the structure's list, and are given only where an element's atoms differ by 0.05 e or more.", "A Bader charge is not an oxidation state: in a salt it's usually smaller, and in an alloy it also counts how the atoms share the space.", "Our own script averages the atoms' charges, and gives any maximum of the density on a bond between two like atoms of a non-metal or metalloid to those atoms.", "Electrons between the atoms, as in an electride, count as an atom's unless the density has a maximum there.", "The values leave out spin–orbit coupling."], "structure": {"origin_choice": 2, "cell": {"a": 10.858, "c": 8.247}, "sites": [["Sr", "8g", 0.25, 0.5458, 0.1133], ["Pt", "4d", 0.25, 0.25, 0.4953], ["Pt", "8f", 0.5441, 0.4559, 0.25], ["Al", "8g", 0.25, 0.11, 0.7501], ["Al", "8g", 0.25, 0.626, 0.6342], ["Al", "16h", 0.0419, 0.1212, 0.9656]], "relaxed_in": "r²SCAN", "starting_structure": "a calculated one from the Open Quantum Materials Database"}, "values": {"mean_charges_e": {"Sr": 1.29, "Pt": -4.3, "Al": 1.29}, "charges_of_unlike_sites_e": {"Pt1": -4.24, "Pt2": -4.33, "Al1": 1.79, "Al2": 0.76, "Al3": 1.31}, "mean_basin_volumes_Å3": {"Sr": 19.5, "Pt": 38.4, "Al": 11.1}}, "ground_state": {"method": "r²SCAN", "program": "our DFT code", "energy_above_hull_meV_per_atom": 0, "magnetic_order": "none"}, "run_times": {"this_property": ["Our DFT code, r²SCAN single point with Bader charges (52 atoms, 96 k-points): 97 s on 16 vCPUs (Intel Xeon)."]}}